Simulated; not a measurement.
{"film": "IrSi", "face": "IrSi(011)", "precursor": "IrCl3", "co_reactants": ["SiCl4", "H2"], "about": "A calculated cycle of thermal atomic layer deposition (ALD), in growth on one face of the film itself, so it says nothing of nucleation on another material. Its values are calculated, and use a measurement only where they say so. The precursor and the process may never have been tried, and volatility wasn't calculated. * marks an adsorbed species, (g) a gas and (s) a solid. Formulas show which atoms are joined, and no multiple bonds.", "caveat": "In rev-vdW-DF2's tests of this slab with Cl, CO and an adatom, a finer k-mesh than the energies' moved an energy of adsorption by up to 0.03 eV (1.6%), and more held layers by 0.07 eV (4.1%), where the percentages are of those energies' mean size.", "series": ["Thermal ALD on IrSi(011) with SiCl4 and then H2, in which the metal's precursor changes", "Thermal ALD on IrSi(011) from IrCl3, in which the co-reactant changes", "Thermal ALD from IrCl3 and SiCl4 and then H2, in which the film or its face changes"], "conditions": "IrCl3 at 10 Pa for 2 s, then SiCl4 at 100 Pa for 10 s, then H2 at 100 Pa for 10 s, each followed by 5 s in vacuum. Single IrCl3 units are in equilibrium with larger molecules, which are taken to land as such units with no barrier.", "method": {"slab": "The slab was cut from the crystal at rev-vdW-DF2's lattice (a = 5.556, b = 3.295, c = 6.265 Å), and is 7.4 Å thick, with its lowest 50% of atoms held and Si outermost. In rev-vdW-DF2 it had the lowest surface energy, by only 1 to 3%, of 38 endings of 9 low-index faces that aren't polar, each in its smallest cell, at chemical potentials midway between those of the film's equilibria with its two neighbouring solids.", "dft": "Plane-wave PAW DFT in our DFT code. Each adsorbed fragment and each step was calculated alone on a slab about 11 to 14 Å wide. Learned potentials proposed poses and paths, and rev-vdW-DF2 gave the structures and the adsorbates' harmonic vibrations. r²SCAN+rVV10, optB88-vdW and RPBE are single points on those. optB88-vdW is close kin to rev-vdW-DF2, so their agreement shows little. RPBE has no dispersion, and can leave a molecule unbound on those structures, which acts as a false barrier to its landing, so its kinetics means little for bulky precursors.", "network": "The steps were listed by rule: the loss of each ligand, the scissions of small fragments, chosen transfers of H and of ligands, and the ways to volatile products. A step outside that list may be faster. A metal complex or silane that any of our cycles doses is taken only in the pose in which it lands, even where a step makes it on the face. Some have a form that is lower by 0.2 to about 2 eV, so such a step can be far too slow.", "rates": "Harmonic transition-state theory, on the adsorbates' own modes less a saddle's lowest, with those under 50 cm⁻¹ raised to that, and ideal gases with their full entropy. There's no tunnelling, and equivalent paths count once. Diffusion and a molecule's landing in its adsorbed state are assumed to have no barrier. An atom joins or leaves a solid, with no barrier, as a bare adatom. On a flat face a lone one usually lies well above the solid, so the last ligand may leave more easily at a real step or island. A metal atom can also do so with one of the face's O, as at a kink, and in a further run with one halogen. Either can give etching, which may or may not be real. Where DFT's layers of a compound film's own elements, or of Al or Zn, gather into islands, atoms also pass straight between those and the solids, which can speed etching as well as growth, though a step's values are a lone adatom's. Other atoms first have to leave theirs.", "simulation": "Our own mean-field rate equations, with 15 sites a nm² and nothing fitted to measurements, ran from the clean face for up to 100 cycles. Residues can go on building up for thousands, so even a growth that isn't marked as still changing may later fall, or stop. By-products never return, one with a metal, Si or B but no C or H leaves no faster than its vapour pressure in that functional allows (where it isn't also a reactant, and the calculated solids and 100 Pa of O2 can make it up; RPBE's is often many powers of ten above the others', and can give false etching), and the face keeps its structure. In a cycle, residues stay on top and block the face, and a solid that their chemical potentials favour is only noted. The precursor was also run by itself, on the steps that all its cycles on this face share, and once more with its metal's carbides, nitrides, oxides and phosphides free to grow and one atomic layer of the film within reach. Any carbon of its own can also become graphite, with no barrier, in a third such run, and in no other. In those three its own O, and its N except on a nitride, are crowded as its other fragments are. No other solid has a surface of its own, so the model can miss the growth of an oxide that ends a real window. The cycles ended sooner only where they repeated exactly, or were very slow to integrate. Any others are marked as still changing if their deposit varied by over 5% plus 0.005 atoms a nm² in the last 30, unless they swing. A swing's mean can depend on the time steps. The metal and each calculated compound of the film's two elements can grow, with no barrier to nucleation or to mixing, though a bare metal atom reaches a compound only through its pure solid, and one atomic layer of the earlier film can react in each cycle, or in the whole of a reactant's run by itself. Many windows rest on that depth. Si or B that nothing takes up stays adsorbed, so its dose limits itself by assumption. Bare foreign adatoms that are under 1e-20 a site name no solid, unless the face also holds islands of them, or bare carbon chains.", "crowding": "A fragment's binding weakens as in DFT's layers of it, or of one with the same two or more atoms other than H, and steeply beyond the densest, which a small cell can make too sharp for a large ligand. Any other, and NH3, is raised by the layer's spreading pressure times its van der Waals footprint, and if it's volatile by at most its binding. Any attraction in DFT's layers is left out, unless single atoms gather into islands. A gas with a calculated vapour pressure counts as volatile above 1e-4 Pa, a sharp switch that can itself start or stop the growth. Only this cycle's own layers lend their curves, so another cycle on this face may crowd the same fragment differently. A molecule that may lie on top of the layer takes almost no room, so one that evaporates slowly can pile up past a layer. A metal complex's saddle is raised as its reactants are, and any other by the mean of its two sides. There are no hydrogen bonds between unlike species, so NH3 and H2O are hindered too much. In 5678 of our rev-vdW-DF2 calculations of a fragment or a saddle in a layer of another, made after this rule was chosen, the mean rise was 0.52 eV, and 0.80 eV by this rule, whose mean error was 0.50 eV (77% of the rises' mean size). 40% of those layers were of O, CO, Cl or F, and 75% on pure metals. A full layer can jam, since a step's products need their whole size in it, which can give a false lack of growth. Growth can be very sensitive to those sizes: making one residue 7% smaller cut one cycle's a hundredfold, and giving fragments that differ only in H their own sizes, in place of one, moved some onsets by over 200 K, in several functionals alike. The model also assumes that H crowds only H, that bare metal atoms crowd only each other, that a co-reactant's own O, N, halogen, Si, B, Al or Zn species crowd only each other (but for O beside a halide or oxide precursor), and that all the rest crowd each other. In DFT's layers those groups do crowd each other. The assumption stands in for a real layer's defects and for reactions on top of it, so the groups' amounts can add up to more than a real face holds. One further run has a single group."}, "checks_against_measurements": ["This model missed our pass mark against published processes (70% of each outcome right, and temperatures within 50 K, better than guessing their median and 75% in order). So did an earlier version, whose cases guided its changes. It ran at its own doses, on flat faces, and is fitted to no case, but wasn't built blind to any. Growth counted, self-limited or not, at any temperature that the paper tried, unless one foreign solid stayed favoured. The figures are rev-vdW-DF2's. Its new cases are too few for a pass. Of 6 processes that grew the metal, it grew it in 3, but all of those are just old cases with one more dose. In 6 that grew an oxide or a nitride, it grew no metal, but nothing else either. For 7 precursors, its temperatures of decomposition were a mean 219 K from the published ones (42% of the absolute temperature; +162 K with its sign), or 120 K (23%; +40 K) if their carbon can become graphite, against 85 K for guessing their median. Many of the published ones are only upper bounds, and one is disputed. On the old cases, which are no test of the changes, it grew the metal in 19 of the 24 that did (RPBE in 4, and rev-vdW-DF2 in 2 if every adsorbate crowds every other), and wrongly in 3 of the 11 that didn't. It was off by 78 K (16%; +58 K) in 18 lowest reported temperatures of growth, against 47 K for guessing, and by 267 K (50%; +255 K) in 8 of decomposition, or 126 K (24%; +37 K) with graphite, against 86 K. Temperatures outside 50 to 650 °C count as those ends, and without graphite 9 of the 15 precursors didn't decompose below 650 °C. Most of the processes that grew the metal burn the ligands of Ru, Rh or Ir, and none confirms the model's growth from a chloride, or of a silicide or an aluminide.", "Against the tabulated enthalpies of 26 whole reactions of 12 precursors (halides, carbonyls and RuO₄), for each molecule of precursor, the mean absolute error was 1.57 eV (47% of the mean size) in rev-vdW-DF2, 1.59 (47%) in r²SCAN+rVV10, 1.94 (57%) in optB88-vdW and 1.76 (52%) in RPBE. Every one was too far uphill in every method, so the methods' spread doesn't show this error. VASP repeated three of them in all but RPBE, and was a further 0.05 to 0.36 eV uphill (2% to 13% of the error). In rev-vdW-DF2, 93 differences between them of over 0.3 eV (5.1 on average) were 15% off, and 95% had the right sign. So rev-vdW-DF2 missed our pass mark (0.5 eV and 15%). For 3 that burn two precursors' ligands, the mean absolute error was 5.53 eV (8.9% of the mean size) in rev-vdW-DF2, 4.46 (7.1%) in r²SCAN+rVV10, 5.67 (9.1%) in optB88-vdW and 4.88 (7.8%) in RPBE. So rev-vdW-DF2 missed our pass mark (the same).", "Against 15 barriers of small molecules on Ru, Rh, Ir and NiAl, derived from measurements (three are those of functionals that match molecular beams, one of them RPBE), the mean absolute error was 0.41 eV (46% of the mean size) in rev-vdW-DF2, 0.50 (55%) in r²SCAN+rVV10, 0.35 (39%) in optB88-vdW and 0.16 (18%) in RPBE. On average rev-vdW-DF2 put the 7 from the gas 0.56 eV (77%) too low, the 5 splittings on the surface 0.29 eV (31%) too low and the 3 recombinations 0.28 eV (22%) too high. In rev-vdW-DF2, 29 differences between them of over 0.2 eV (0.87 on average) were 58% off, and 86% had the right sign. So rev-vdW-DF2 missed our pass mark (0.2 eV and 25%, with differences under 50% off and 85% right in sign). RPBE met it. Trends between faces are barely tested. No measured case had a halogen, a precursor or a large ligand, or was on Mo or a silicide.", "Against 9 binding energies of H, O and small molecules on Ru, Rh and Ir, derived from measurements, the mean absolute error was 0.33 eV (29% of the mean size) in rev-vdW-DF2, 0.49 (43%) in r²SCAN+rVV10, 0.33 (29%) in optB88-vdW and 0.29 (25%) in RPBE. In rev-vdW-DF2, all of them were too strong. RPBE's error is mostly that of NH₃ and two alkanes, which it binds too weakly or not at all. In rev-vdW-DF2, 7 differences between them of over 0.2 eV (0.61 on average) were 25% off, and 100% had the right sign. So rev-vdW-DF2 missed our pass mark (0.2 eV and 25%, with differences under 50% off and 85% right in sign). Trends between faces are barely tested. No measured case had a halogen, a precursor or a large ligand, or was on Mo or a compound."], "this_network": {"fragments": 24, "steps": {"with a saddle": 23, "with no saddle on their lowest proposed path": 7, "with an estimated top": 2, "dropped, since a fragment of theirs falls apart by itself": 1}, "layers": 7}, "how_steps_are_given": "Each functional's list is the reaction energy and the barrier (electronic, in eV), and log10 of the rate constant per second at 200, 300 and 400 °C. All are for the bare face, and count from reactants that lie apart, so crowding changes them. A rate is the constant times each reactant's coverage, and a landing's is for one site at its dose's pressure. The bonds and the prefactor are rev-vdW-DF2's, and the prefactor goes with the electronic barrier at 300 °C. The lists of fastest steps rank only scissions, chosen transfers and desorption, and not additions or most other reverse steps, which may be faster.", "cycle": {"simulation": "rev-vdW-DF2's at 125 °C", "outcome": "self-limited growth, off the film's composition", "its last cycle's balance for each Ir atom, to two figures, without traces but with side reactions, which an endless supply of gas can make huge": "0.5 [IrCl3]2(g) + 1.5 H2(g) → Ir(s) + 3 HCl(g)", "route": "One closed route along that cycle's net flows, for one unit of Ir. Others run beside it, so its net reaction needn't be the balance. On balance this route takes up no SiCl4.", "net": {"reaction": "1/2 [IrCl3]2(g) + 3/2 H2(g) → Ir(s) + 3 HCl(g)", "electronic energy, and free energy at 200, 300 and 400 °C with each gas at 1 bar, in eV": {"rev-vdW-DF2": [-1.91, -2.6, -2.74, -2.89], "r²SCAN+rVV10": [-2.02, -2.71, -2.85, -2.99], "optB88-vdW": [-1.69, -2.38, -2.52, -2.66], "RPBE": [-1.82, -2.52, -2.66, -2.8]}, "agreement": "The functionals agree on the sign at 300 °C, where they differ by up to 0.33 eV, or 12% of its mean size.", "by_other_methods": {"about": "Enthalpy at 298 K, partly from measurement. The gases and the solid's free atoms are in each method, in Gaussians, with rev-vdW-DF2's vibrations. The atoms condense by their elements' measured enthalpies of sublimation (CRC Handbook, 2000), and a compound forms from its elements in rev-vdW-DF2. It has no spin–orbit coupling, whose lowering of a heavy atom would put deposition further downhill. No rate or simulation uses it. Against the tabulated enthalpies of 12 reductions of gaseous halides and oxides by H₂, the mean absolute error was 0.46 eV (20% of the mean size) in ωB97M-V, 0.55 (23%) in ωB97M(2) and 0.35 (15%) in CCSD(T). So ωB97M-V missed our pass mark (0.5 eV and 15%). On the 26 reactions by which the slabs' methods were checked, the mean absolute error was 0.72 eV (21% of the mean size) in ωB97M-V, 0.85 (25%) in ωB97M(2) and 0.32 (9.4%) in CCSD(T). On the 3 that burn ligands, the mean absolute error was 1.68 eV (2.7% of the mean size) in ωB97M-V, 1.68 (2.7%) in ωB97M(2) and 0.32 (2.1%) in CCSD(T) (on the 1 that gave a value). No scored case had Rh or Ir.", "enthalpy_at_25_°C_eV": {"ωB97M-V": -2.5, "ωB97M(2)": -1.93}}}, "doses": [{"dose": "IrCl3", "sum": "1/2 [IrCl3]2(g) + 3 H* → Ir(s) + 3 HCl(g)", "steps": [{"step": "[IrCl3]2(g) → 2 IrCl3*", "times": "1/2", "rev-vdW-DF2": [-6.7, 0.0, 3.5, 3.5, 3.4], "r²SCAN+rVV10": [-7.36, 0.0, 3.5, 3.5, 3.4], "optB88-vdW": [-6.68, 0.0, 3.5, 3.5, 3.4], "RPBE": [-4.69, 0.0, 3.5, 3.4, 2.8]}, {"step": "IrCl3* → IrCl2* + Cl*", "note": "Its lowest proposed path had no saddle. Any further barrier is the height of a pose on that path over the lowest one. In DFT further bonds parted beyond its top.", "rev-vdW-DF2": [-0.97, 0.0, 13.0, 13.1, 13.1], "r²SCAN+rVV10": [-1.05, 0.0, 13.0, 13.1, 13.1], "optB88-vdW": [-0.88, 0.0, 13.0, 13.1, 13.1], "RPBE": [-1.03, 0.0, 13.0, 13.1, 13.1], "log10_prefactor": 13.1}, {"step": "IrCl2* → IrCl* + Cl*", "rev-vdW-DF2": [-0.54, 0.02, 12.3, 12.4, 12.4], "r²SCAN+rVV10": [-0.59, 0.09, 11.6, 11.7, 11.9], "optB88-vdW": [-0.61, 0.0, 12.9, 12.8, 12.8], "RPBE": [-0.64, 0.0, 12.6, 12.5, 12.5], "bonds_at_the_saddle": "Ir–Cl 2.59 Å", "log10_prefactor": 12.5}, {"step": "IrCl* → Ir* + Cl*", "rev-vdW-DF2": [0.05, 0.32, 8.8, 9.4, 9.8], "r²SCAN+rVV10": [0.04, 0.36, 8.3, 9.0, 9.5], "optB88-vdW": [0.03, 0.34, 8.6, 9.3, 9.7], "RPBE": [-0.02, 0.36, 8.4, 9.1, 9.5], "bonds_at_the_saddle": "Ir–Cl 2.75 Å", "log10_prefactor": 12.2}, {"step": "Cl* + H* → HCl*", "times": "3", "rev-vdW-DF2": [1.39, 1.47, -1.6, 1.0, 2.8], "r²SCAN+rVV10": [1.67, 1.75, -4.6, -1.4, 0.7], "optB88-vdW": [1.33, 1.43, -1.2, 1.3, 3.1], "RPBE": [1.32, 1.55, -2.4, 0.3, 2.2], "bonds_at_the_saddle": "Cl–H 1.55 Å", "log10_prefactor": 13.9}, {"step": "HCl* → HCl(g)", "times": "3", "rev-vdW-DF2": [0.34, 0.34, 10.9, 11.4, 11.7], "r²SCAN+rVV10": [0.39, 0.39, 10.3, 10.9, 11.4], "optB88-vdW": [0.36, 0.36, 10.6, 11.2, 11.6], "RPBE": [0.0, 0.0, 13.0, 13.1, 13.1], "log10_prefactor": 14.4}, {"step": "Ir* → Ir(s)", "reaction_energy_eV": {"rev-vdW-DF2": -1.2, "r²SCAN+rVV10": -1.33, "optB88-vdW": -1.1, "RPBE": -1.08}}]}, {"dose": "H2", "sum": "3/2 H2(g) → 3 H*", "steps": [{"step": "H2(g) → H2*", "times": "3/2", "rev-vdW-DF2": [-0.06, 0.0, 5.8, 5.7, 5.7], "r²SCAN+rVV10": [-0.07, 0.0, 5.8, 5.7, 5.7], "optB88-vdW": [-0.07, 0.0, 5.8, 5.7, 5.7], "RPBE": [0.02, 0.02, 5.8, 5.7, 5.7]}, {"step": "H2* → 2 H*", "times": "3/2", "rev-vdW-DF2": [-0.66, 0.42, 6.4, 7.2, 7.7], "r²SCAN+rVV10": [-0.99, 0.4, 6.6, 7.3, 7.8], "optB88-vdW": [-0.51, 0.43, 6.4, 7.1, 7.7], "RPBE": [-0.48, 0.53, 5.3, 6.2, 6.9], "bonds_at_the_saddle": "H–H 0.79 Å", "log10_prefactor": 10.9}]}]}, "competing_reactions": {"fastest_steps_of_each_reactant_and_ligand": {"IrCl3*": [{"step": "IrCl3* → IrCl2* + Cl*", "values": "as above"}, {"step": "IrCl3* + Si* → IrCl2* + SiCl*", "rev-vdW-DF2": [-0.76, 0.33, 9.3, 9.9, 10.3], "r²SCAN+rVV10": [-0.81, 0.46, 8.0, 8.8, 9.4], "optB88-vdW": [-0.68, 0.26, 10.0, 10.5, 10.9], "RPBE": [-0.9, 0.1, 11.7, 11.9, 12.1], "bonds_at_the_saddle": "Ir–Cl 2.33 Å, Cl–Si 3.13 Å", "log10_prefactor": 12.8}, {"step": "IrCl3* + H* → IrCl2* + HCl*", "rev-vdW-DF2": [0.42, 1.06, 3.0, 4.9, 6.2], "r²SCAN+rVV10": [0.62, 1.25, 1.0, 3.2, 4.8], "optB88-vdW": [0.45, 1.06, 3.0, 4.9, 6.2], "RPBE": [0.3, 0.89, 4.8, 6.4, 7.4], "bonds_at_the_saddle": "Ir–Cl 3.68 Å, Cl–H 1.49 Å", "log10_prefactor": 14.2}, {"step": "IrCl3* → IrCl3(g)", "rev-vdW-DF2": [4.75, 4.75, -31.7, -23.1, -17.0], "r²SCAN+rVV10": [4.98, 4.98, -34.2, -25.1, -18.8], "optB88-vdW": [4.71, 4.71, -31.3, -22.7, -16.7], "RPBE": [3.36, 3.36, -16.8, -10.8, -6.6], "log10_prefactor": 18.7}], "SiCl4*": [{"step": "SiCl4* → SiCl4(g)", "rev-vdW-DF2": [0.44, 0.44, 11.6, 12.3, 12.7], "r²SCAN+rVV10": [0.52, 0.52, 10.7, 11.5, 12.0], "optB88-vdW": [0.55, 0.55, 10.5, 11.3, 11.8], "RPBE": [-0.28, 0.0, 13.0, 13.1, 13.1], "log10_prefactor": 16.1}, {"step": "SiCl4* → SiCl3* + Cl*", "rev-vdW-DF2": [-1.71, 0.79, 4.2, 5.7, 6.7], "r²SCAN+rVV10": [-1.91, 0.81, 3.9, 5.4, 6.5], "optB88-vdW": [-1.57, 0.88, 3.2, 4.8, 6.0], "RPBE": [-1.31, 1.1, 0.8, 2.9, 4.3], "bonds_at_the_saddle": "Si–Cl 2.16 Å", "log10_prefactor": 12.6}], "H2*": [{"step": "H2* → H2(g)", "rev-vdW-DF2": [0.06, 0.06, 11.8, 11.7, 11.6], "r²SCAN+rVV10": [0.07, 0.07, 11.6, 11.6, 11.5], "optB88-vdW": [0.07, 0.07, 11.7, 11.6, 11.6], "RPBE": [-0.02, 0.0, 12.6, 12.4, 12.2], "log10_prefactor": 12.2}, {"step": "H2* → 2 H*", "values": "as above"}, {"step": "H2* + Cl* → HCl* + H*", "rev-vdW-DF2": [0.73, 0.94, 0.3, 1.9, 3.0], "r²SCAN+rVV10": [0.68, 0.92, 0.5, 2.1, 3.2], "optB88-vdW": [0.82, 1.02, -0.5, 1.2, 2.4], "RPBE": [0.84, 1.05, -0.8, 1.0, 2.2], "bonds_at_the_saddle": "H–H 1.14 Å, H–Cl 1.49 Å", "log10_prefactor": 10.2}]}, "the_precursor_alone": {"about": "One dose and purge of the precursor on the clean face at 400 °C, in rev-vdW-DF2's simulation.", "gases_given_off_less_taken_up_per_nm2": {"Cl2(g)": 6300, "[IrCl3]2(g)": -2000, "IrCl3(g)": -230, "SiCl4(g)": 4.7, "SiCl2(g)": 0.33, "Cl(g)": 0.045}, "left_on_each_nm2": {"Cl*": 9.1, "SiCl3*": 2.5}, "doubt": "For its gases to leave at 400 °C, the model's crowding has to weaken their binding: Cl2's by at least 2.2 eV. On a real face they may stay, or react in another way.", "one_of_its_routes": "[IrCl3]2(g) → 2 Ir(s) + 3 Cl2(g)", "steps": [{"step": "[IrCl3]2(g) → 2 IrCl3*", "values": "as above"}, {"step": "IrCl3* → IrCl2* + Cl*", "times": "2", "values": "as above"}, {"step": "IrCl2* → IrCl* + Cl*", "times": "2", "values": "as above"}, {"step": "IrCl* → Ir* + Cl*", "times": "2", "values": "as above"}, {"step": "2 Cl* → Cl2(g)", "times": "3", "note": "No minimum was found for Cl2*, whose pieces stand for it.", "rev-vdW-DF2": [4.46, 4.46, -31.6, -23.4, -17.8], "r²SCAN+rVV10": [4.99, 4.99, -37.2, -28.1, -21.7], "optB88-vdW": [4.48, 4.48, -31.8, -23.6, -17.9], "RPBE": [4.0, 4.0, -26.7, -19.4, -14.3], "log10_prefactor": 15.8}, {"step": "Ir* → Ir(s)", "times": "2", "values": "as above"}]}, "by_thermodynamics": {"about": "Each reactant's most favourable overall reaction by itself or with the film, whatever its rate, among the calculated solids and this network's gases, by rev-vdW-DF2's free energy at 300 °C.", "IrCl3": {"reaction": "13/4 IrSi(s) + [IrCl3]2(g) → 7/4 Ir3Si(s) + 3/2 SiCl4(g)", "electronic energy, and free energy at 200, 300 and 400 °C with each gas at 1 bar, in eV": {"rev-vdW-DF2": [-6.46, -6.62, -6.64, -6.67], "r²SCAN+rVV10": [-6.82, -6.98, -7.01, -7.03], "optB88-vdW": [-6.25, -6.4, -6.43, -6.46], "RPBE": [-6.01, -6.16, -6.19, -6.21]}, "agreement": "The functionals agree on the sign at 300 °C, where they differ by up to 0.82 eV, or 12% of its mean size."}, "SiCl4": "none", "H2": "none"}, "decomposition_in_the_gas": {"method": "Single points in Gaussian bases in our DFT code, on PBE0-D3(BJ) structures, for the single steps that a search with the learned potential OrbMol-v2 found likeliest. Saddles have transition-state theory's rates, and bonds that break without one a ceiling, from rejoining at every collision. The rates are for 10 Pa of the vapour in 100 Pa of N2, and are forward ones alone, so less is lost where the products rejoin. Surfaces, chains and routes of several steps aren't counted, and can be far faster. Against 5 measured rates of silanes' and aluminium alkyls' eliminations at high pressure, the rates were off by a mean factor of 18.1 in ωB97M-V, 19.8 in PBE0-D3(BJ) and 86.0 in r²SCAN-D4. As free-energy barriers, in ωB97M-V, 8 differences between them of over 0.2 eV (0.68 on average) were 29% off, and 100% had the right sign. So ωB97M-V missed our pass mark (tenfold, with differences under 50% off and 85% right in sign). No transition metal's rate was checked, nor the slowing at low pressure. These rates aren't in the simulation.", "IrCl3": {"fastest_at_400_°C": "IrCl3 → IrCl2 + Cl", "doubts": ["These are the rates of the route through single IrCl3 alone, and neither the vapour's rate nor a ceiling on it: at 300 °C it's mostly oligomers, which may decompose far faster by themselves."], "log10 of the calculated channels' forward rate per second at 200, 300 and 400 °C": {"ωB97M-V": [-15.7, -9.8, -5.7], "PBE0-D3(BJ)": [-18.9, -12.3, -7.8], "r²SCAN-D4": [-21.4, -14.4, -9.6], "ωB97M(2)": [-20.6, -13.8, -9.1], "CCSD(T)": [-15.9, -9.9, -5.8]}, "notes_on_the_results": {"doubts": ["The splitting of Ir2Cl6 isn't counted as decomposition. In ωB97M-V, under 0.1% of the formula units in 10 Pa are single IrCl3 at 100 °C, and 43% at 400 °C. The total lacks their reactions with each other, and the oligomers' own channels."]}}, "SiCl4": {"fastest_at_400_°C": "SiCl4 → SiCl3 + Cl", "log10 of a ceiling on the calculated channels' forward rate per second at 200, 300 and 400 °C": {"ωB97M-V": [-33.7, -25.2, -19.3], "PBE0-D3(BJ)": [-31.8, -23.6, -18.0], "r²SCAN-D4": [-31.6, -23.5, -17.9], "ωB97M(2)": [-33.3, -24.9, -19.1], "CCSD(T)": [-32.7, -24.4, -18.6]}}, "H2": {"fastest_at_400_°C": "H2 → 2 H", "log10 of a ceiling on the calculated channels' forward rate per second at 200, 300 and 400 °C": {"ωB97M-V": [-39.8, -31.6, -25.8], "PBE0-D3(BJ)": [-38.0, -30.1, -24.5], "r²SCAN-D4": [-39.4, -31.3, -25.6], "ωB97M(2)": [-39.8, -31.6, -25.8], "CCSD(T)": [-40.2, -31.9, -26.1]}}}}, "simulated_growth": {"about": "Simulated every 25 °C. Growth is the metal's atoms a nm² in the last cycle, and counts from 0.15. It's unlimited, as in chemical vapour deposition, if it's over 30 or if a dose of the precursor by itself still deposits over a quarter as much after 200 to 1,900 s of it, on the shared steps, which lack any traps or routes that this cycle's add. That deposit may then still be changing, by tenfold or more. What one reactant deposits otherwise is named at about that share, and etching is a net loss of the metal. Such rates assume an endless supply of gas. Self-limited growth needn't be saturated, since the cycle may clear the residues that stop a reactant by itself. A window is where growth is self-limited, the metal's share of the deposit is within 9 at.% of the film's, the precursor doesn't go on depositing with its residues, and no foreign solid is named. One is named only if it's favoured at the end of every dose (in unlimited growth, of the precursor's), among the elements and the incomplete set of compounds, nearly all binary, that were calculated. The face also has to hold over one atom a nm² of each of its foreign elements, even if only in whole ligands, so a solid may be favoured within a window too. Of several, the one that gains most for each of its atoms is named, though another may be more stable. All four functionals put every checked deposition from a halide, a carbonyl or RuO4 too far uphill, by about half of its enthalpy's mean size, so a lack of growth, or etching, may be false even where they agree.", "doubt": "Any metal from the precursor by itself grows at this compound face's rates, though it would soon cover the face, so such growth may be false. In rev-vdW-DF2, if it is as volatile as IrI3, IrCl3's dose is over 10,000 times its vapour pressure at 50 to 600 °C, so it would probably just condense there. The model doesn't let it, so any growth there may be false. Near or below the simulated amounts of Cl*, DFT's layers rebuild the face or react, so their saturation is unsure, and a real face may go on reacting.", "rev-vdW-DF2": {"outcomes": {"50 °C": "no growth of IrSi", "75 to 175 °C": "self-limited growth, off the film's composition", "200 to 650 °C": "unlimited growth, off the film's composition"}, "°C": [100, 150, 200, 250, 300, 350, 400], "Ir in a cycle": [3.2, 4.8, 4.2, 22, 160, 920, 4200], "Si in a cycle": [0, 0, 0, 0, 0, 0, 0], "Ir from the precursor alone": [0, 0.066, 1.5, 20, 160, 920, 4200], "still_changing_in_the_last_cycle": "175 °C", "at_50_°C_where_the_cycles_give_no_growth": {"left_on_each_nm2": {"H*": 10, "Cl*": 10, "SiCl3*": 3.3}, "most_limiting_step": "Cl* + H* → HCl*, in the dose and purge of IrCl3. Its barrier on the bare face is 1.47 eV. Made ten times faster both ways, it raises the growth a few cycles later from 0.12 to 0.7, the most of 7 tried that pile up no residue. Over the last 20 of 200 more cycles the mean growth is 0.7 with that haste, and 0.12 without."}}, "r²SCAN+rVV10": {"outcomes": {"50 to 100 °C": "no growth of IrSi", "125 to 225 °C": "self-limited growth, off the film's composition", "250 to 650 °C": "unlimited growth, off the film's composition"}, "°C": [100, 150, 200, 250, 300, 350, 400], "Ir in a cycle": [0.075, 1.8, 4.8, 7.8, 37, 240, 1300], "Si in a cycle": [0, 0, 0, 0, 0, 0, 0], "Ir from the precursor alone": [0, 0.0057, 0.19, 3.3, 34, 240, 1300], "at_100_°C_where_the_cycles_give_no_growth": {"left_on_each_nm2": {"H*": 10, "Cl*": 10, "SiCl3*": 3.3}, "most_limiting_step": "Cl* + H* → HCl*, in the dose and purge of IrCl3. Its barrier on the bare face is 1.75 eV. Made ten times faster both ways, it raises the growth a few cycles later from 0.075 to 0.32, the most of 7 tried that pile up no residue. Over the last 20 of 200 more cycles the mean growth is 0.32 with that haste, and 0.075 without."}}, "optB88-vdW": {"outcomes": {"50 °C": "no growth of IrSi", "75 to 200 °C": "self-limited growth, off the film's composition", "225 to 650 °C": "unlimited growth, off the film's composition"}, "°C": [100, 150, 200, 250, 300, 350, 400], "Ir in a cycle": [2.3, 3.6, 2.5, 9.3, 69, 430, 2000], "Si in a cycle": [0, 0, 0, 0, 0, 0, 0], "Ir from the precursor alone": [0, 0.023, 0.52, 7.5, 67, 420, 2000], "at_50_°C_where_the_cycles_give_no_growth": {"left_on_each_nm2": {"H*": 10, "Cl*": 10, "SiCl3*": 3.3}, "most_limiting_step": "Cl* + H* → HCl*, in the dose and purge of IrCl3. Its barrier on the bare face is 1.43 eV. Made ten times faster both ways, it raises the growth a few cycles later from 0.065 to 0.37, the most of 7 tried that pile up no residue. Over the last 20 of 200 more cycles the mean growth is 0.37 with that haste, and 0.065 without."}}, "RPBE": {"outcomes": {"50 to 75 °C": "no growth of IrSi", "100 to 650 °C": "unlimited growth, off the film's composition"}, "°C": [100, 150, 200, 250, 300, 350, 400], "Ir in a cycle": [0.6, 12, 170, 1600, 9400, 38000, 84000], "Si in a cycle": [0, 0, 0, 0, 0, 0, 0], "Ir from the precursor alone": [0.39, 12, 170, 1600, 9400, 38000, 84000], "at_75_°C_where_the_cycles_give_no_growth": {"left_on_each_nm2": {"Cl*": 7.5, "SiCl3*": 3.3, "H*": 0.26}, "most_limiting_step": "H2* + Cl* → HCl* + H*, in the dose and purge of H2. Its barrier on the bare face is 1.05 eV. Made ten times faster both ways, it raises the growth a few cycles later from 0.13 to 0.53, the most of 10 tried that pile up no residue. Over the last 20 of 200 more cycles the mean growth is 0.53 with that haste, and 0.13 without."}}, "rev-vdW-DF2, if every adsorbate crowds every other": {"50 to 150 °C": "no growth of IrSi", "175 to 650 °C": "unlimited growth, off the film's composition"}, "rev-vdW-DF2, if a metal atom can join or leave the film with one halogen, as at a kink": {"50 °C": "no growth of IrSi", "75 to 175 °C": "self-limited growth, off the film's composition", "200 to 650 °C": "unlimited growth, off the film's composition"}}, "one_simulated_cycle": {"about": "Cycle 100 of rev-vdW-DF2's simulation at 125 °C, on each nm². Only the largest amounts are given.", "doses": [{"dose": "IrCl3", "gases_given_off_less_taken_up": {"HCl(g)": 10, "[IrCl3]2(g)": -2.1, "Cl2(g)": 0.0074}, "left_after_its_purge": {"Cl*": 10, "SiCl3*": 3.3}, "change_in_solids": {"Ir(s)": 4.3}}, {"dose": "SiCl4", "gases_given_off_less_taken_up": {}, "left_after_its_purge": {"Cl*": 10, "SiCl3*": 3.3}, "change_in_solids": {}}, {"dose": "H2", "gases_given_off_less_taken_up": {"H2(g)": -6.5, "HCl(g)": 2.8}, "left_after_its_purge": {"H*": 10, "Cl*": 7.6, "SiCl3*": 3.0, "SiCl2*": 0.28}, "change_in_solids": {}}]}, "simulated_window_up_to_400_°C": {"rev-vdW-DF2": "none", "r²SCAN+rVV10": "none", "optB88-vdW": "none", "RPBE": "none", "agreement": "No functional has one.", "rev-vdW-DF2, if every adsorbate crowds every other": "none", "rev-vdW-DF2, if a metal atom can join or leave the film with one halogen, as at a kink": "none", "self-limited growth, without the window's other conditions": {"rev-vdW-DF2": "75 to 175 °C", "r²SCAN+rVV10": "125 to 225 °C", "optB88-vdW": "75 to 200 °C", "RPBE": "none"}}}